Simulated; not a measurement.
{"formula": "Y2NS", "space_group": "R3m", "property": "electric field gradients and quadrupole couplings", "method": {"name": "r²SCAN", "program": "dft", "known_error": "In our tests on 74 crystals, none a known magnet or with a U, 83 quadrupole couplings lay typically 10% from the measured ones, but small ones can be far off, and in four salts with nearly degenerate d orbitals Fe's Mössbauer splittings were mostly 1.6 to 3 times too large."}, "notes": ["The gradients are for atoms at rest. Vzz is the tensor's principal value of largest size. A coupling is the size of eQVzz/h, for the isotope's tabulated quadrupole moment Q (Stone, IAEA, INDC(NDS)-0833, 2021). A site's number counts its element's sites in the structure's order.", "The gradients are those of the magnetic state, whose order, uneven filling of the orbitals or slight distortion can give a site a gradient or an asymmetry that the structure's symmetry forbids. Where it makes a site's atoms differ, the largest is given. An NQR line leaves out the hyperfine field of that order, which would split it.", "The remaining notes are on the crystal's structure and ground state.", "r²SCAN can give a metal moments that are too large, or that the real one lacks, and can choose the wrong order."], "caution": "Some of these results are doubtful; see the notes after them.", "values": {"sites": {"Y1": {"Vzz_1e21_V_per_m2": -0.73, "asymmetry": 0.0}, "Y2": {"Vzz_1e21_V_per_m2": 1.18, "asymmetry": 0.0}, "N": {"Vzz_1e21_V_per_m2": -0.09, "asymmetry": 0.0, "Vzz_axis": "along c", "isotope": "14N", "quadrupole_coupling_size_MHz": 0.047, "highest_NQR_line_MHz": 0.035}, "S": {"Vzz_1e21_V_per_m2": 2.02, "asymmetry": 0.0, "isotope": "33S", "quadrupole_coupling_size_MHz": 3.38, "highest_NQR_line_MHz": 1.69}}}, "structure": {"cell": {"a": 3.601, "c": 19.24}, "sites": [["Y", "3a", 0, 0, 0], ["Y", "3a", 0, 0, 0.1965], ["N", "3a", 0, 0, 0.5917], ["S", "3a", 0, 0, 0.765]], "relaxed_in": "r²SCAN", "starting_structure": "a calculated one from the Alexandria database"}, "ground_state": {"method": "r²SCAN", "program": "dft", "energy_above_hull_meV_per_atom": 67, "magnetic_order": "ferromagnetic", "kind_of_order_is_decided_in_this_method": false}, "notes_on_the_results": {"notes": ["At N, a coarser mesh of k-points changes the gradient by 7%.", "By Löwdin's projections, N's p orbital along the axis of Vzz holds 1.41 electrons, and the two across it 1.41 each on average. These counts move charge from anions to cations, so they compare only between sites with like neighbours, and to about 0.03 electron. In our tests an imbalance of under 0.2 electron followed the gradient poorly.", "At Y1, Y2 and S, a coarser mesh of k-points may change the gradient by up to a quarter, or by 0.04 × 10²¹ V/m² where it is small.", "The remaining notes are on the crystal's structure and ground state.", "Another structure of this formula, one from Alexandria in space group R-3m, lies 58 meV per atom below the crystal.", "The magnetic order is undecided, since a rougher run with opposed spins, which are slight within the atomic spheres, ended near or below parallel spins and wasn't followed up."]}, "run_times": {"this_property": ["r²SCAN single point with electric field gradients, 2 runs (4 atoms, spin-polarised): 55 s (6,250 k-points) and 1.9 min (16,384 k-points) on 16 vCPUs (Intel Xeon).", "r²SCAN single point (4 atoms, 3,200 k-points, spin-polarised): 36 s on 16 vCPUs (Intel Xeon).", "Together these used 55 vCPU-minutes."]}}